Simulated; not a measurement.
{"formula": "RbBiGeS4", "space_group": "P2_1/c", "property": "relaxed structure and ground state", "method": {"name": "r²SCAN+D4", "program": "dft", "in_general": "The crystal is relaxed with density functional theory in a plane-wave PAW code, using r²SCAN+D4, with spin. That is r²SCAN, a meta-GGA functional, with the D4 correction for dispersion forces. DFT starts from a learned potential's guess (PET-MAD or PET-OMat) where that lies near the starting structure, and from the starting structure too where the guess goes far. A few collinear magnetic orders are tried wherever a moment survives, and the relaxation keeps the starting symmetry unless such an order lowers it. All this is at 0 K, for perfectly ordered crystals, without zero-point energy, spin–orbit coupling or a Hubbard U. D4 adds an attraction between pairs of atoms, whose strength goes by their elements, their numbers of neighbours and their estimated charges, and a term for triples. For many elements the pairs' strength can change abruptly with the number of neighbours, which put steps of up to 40 meV per atom in the energies of their measured crystals as we scaled the cells. Such steps turned up with Be, Na, Mg, K, Ca, Cr, Mn, Fe, Co, Ni, Rb, Sr, Tc, Ru, Pd, In, Sn, Cs, Ba, Eu, Re, Os, Tl and Pb, though seldom with some of them. Smaller ones, of up to about 7 meV per atom, also turned up with some of the other elements, most often Mo and W.", "caveats": ["Spin–orbit coupling, which is left out, may narrow this gap. In our tests on 266 insulators with bismuth, pooled over methods from PBE and r²SCAN to hybrids and G₀W₀, it took 0.45 eV off the gap in the median, and up to 1.7."]}, "notes": ["The dispersion term of r²SCAN+D4 can change abruptly with an atom's number of neighbours. As we scaled measured crystals' cells, this put steps of up to 11 meV per atom in the energies of some with Rb. We didn't check this crystal or its elements' references for such a step. One could make its cell and energy wrong."], "values": {"volume_Å3_per_atom": 27.34, "density_g_per_cm3": 4.3, "formation_energy_eV_per_atom": -0.76, "band_gap_eV": 2.18, "least_direct_gap_eV": 2.28, "magnetic_order": "none"}, "structure": {"cell": {"a": 6.6, "b": 6.823, "c": 17.89, "beta": 108.18}, "sites": [["Rb", "4e", 0.2227, 0.2485, 0.466], ["Bi", "4e", 0.2629, 0.1974, 0.2205], ["Ge", "4e", 0.2931, 0.7307, 0.8411], ["S", "4e", 0.0841, 0.7483, 0.4155], ["S", "4e", 0.0878, 0.6731, 0.7177], ["S", "4e", 0.4784, 0.5128, 0.1351], ["S", "4e", 0.5034, 0.0054, 0.145]], "relaxed_in": "r²SCAN+D4", "starting_structure": "a measured one from the Crystallography Open Database", "before_relaxation": {"space_group": "P2_1/c", "cell": {"a": 6.586, "b": 6.856, "c": 17.981, "beta": 109.07}, "sites": [["Rb", "4e", 0.2097, 0.2431, 0.4646], ["Bi", "4e", 0.2653, 0.1829, 0.2193], ["Ge", "4e", 0.2988, 0.7263, 0.8437], ["S", "4e", 0.087, 0.7398, 0.4152], ["S", "4e", 0.0954, 0.6712, 0.719], ["S", "4e", 0.4796, 0.521, 0.1309], ["S", "4e", 0.4964, 0.0103, 0.1426]]}}, "measured": ["Measured at 153 K: a = 6.586 Å, b = 6.856 Å, c = 17.981 Å and β = 109.07° (Yao et al., Inorganic Chemistry, 2002; COD 4319064). The relaxed volume is 0.2% smaller. In the measured cell, the relaxed fractional coordinates put every atom within 0.11 Å of its measured place."], "notes_on_the_results": {"notes": ["Relaxed RbBiGeS₄: space group P2_1/c, 28 atoms in the primitive cell, 27.34 Å³ per atom, 4.30 g/cm³", "Neighbours: Rb has 8 S at 3.33 to 3.58 Å. Bi has 7 S at 2.72 to 3.22 Å. Ge has 4 S at 2.19 to 2.24 Å [GeS₄ tetrahedron, angles 103 to 117°]. S1 has 1 Ge at 2.20 Å, 1 Bi at 2.79 Å (Ge–S–Bi 89°) and 3 Rb (1 at 3.36, 1 at 3.57 and 1 at 3.58 Å). S2 has 1 Ge at 2.24 Å, 2 Bi at 2.77 and 2.99 Å and 1 Rb at 3.33 Å. S3 has 1 Ge at 2.19 Å, 2 Bi at 2.90 and 3.22 Å and 2 Rb at 3.46 Å. S4 has 1 Ge at 2.21 Å, 2 Bi at 2.72 and 3.20 Å and 2 Rb at 3.54 and 3.58 Å. The shortest Bi–Ge distance is 3.47 Å and Rb–Ge 3.91 Å.", "Formation energy: −0.760 eV per atom, from bcc Rb (space group Im-3m), rhombohedral Bi (space group R-3m), Ge (space group Fd-3m) and orthorhombic S₈ (space group Fddd).", "Magnetism: no moments survive from a start with parallel spins.", "Band gap (r²SCAN+D4): 2.18 eV, indirect, from a point near k = (0.23, 0.17, −0.48) to the zone-boundary point k = (0.5, 0, 0). The least direct gap is 2.28 eV, at the zone-boundary point k = (0.5, 0, 0). Spin–orbit coupling, which is left out, may narrow this gap. In our tests on 266 insulators with bismuth, pooled over methods from PBE and r²SCAN to hybrids and G₀W₀, it took 0.45 eV off the gap in the median, and up to 1.7. Here k is in the reciprocal axes of the conventional cell."]}, "run_times": {"this_calculation": ["r²SCAN+D4 single point, 2 runs (28 atoms): 21 s (12 k-points, spin-polarised) and 21 s (60 k-points) on 16 vCPUs (Intel Xeon).", "r²SCAN+D4 relaxation (28 atoms, 12 k-points, 8 steps): 20 s on 16 vCPUs (AMD EPYC).", "r²SCAN+D4 single point with band energies, 3 runs (28 atoms, 12 k-points): from 10 s (bands at 15 k-points) to 37 s (bands at 58 k-points) on 16 vCPUs, summing to 68 s.", "Together these used 35 vCPU-minutes."]}}